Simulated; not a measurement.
{"formula": "KMgInCl4", "space_group": "P2_1/m", "property": "orbital make-up of the electronic states", "method": {"name": "r²SCAN+rVV10, with Löwdin's projections of the states", "program": "our DFT code", "known_error": "In our tests on 61 crystals, our DFT code and VASP agreed within 0.05 eV on a centre and 1 point on a share nine times in ten, but another choice of orbitals often changes a share by 10 to 60% of itself, and typically moves a centre by 0.1 eV, or by 0.3 for an early metal's d and 0.7 for a metal's p."}, "notes": ["Our DFT code projects the states on free atoms' orbitals, made orthogonal by Löwdin's method, and our own script averages over energy, so counts and shares are approximate.", "A shell's centre is the mean energy of the middle 80% of its filled states, over all its element's atoms, and its marks are the means around their 10% and 90% points. Its count includes its share of the bonds, so a formally empty shell has one too.", "Energies are from the valence-band top, and states are counted down to −17 eV. A shell may have gaps between its marks, so its centre is a mean and needn't be a level. Weight in a distant band can pull a mark far out, and the centre too.", "The shares of the highest filled and the lowest empty state are means over any states that are degenerate with them. Those within 0.3 eV can differ, since a flatter band nearby can outweigh that state.", "The rest of the states lies in shells that aren't named, such as most elements' outer s, or in no orbital, as between the atoms. Most metals' empty p shells aren't projected on, so their neighbours' counts and shares take in part of that weight.", "These states are calculated without spin–orbit coupling, which would split In 5p.", "The remaining notes are on the crystal's structure and ground state.", "The gap of a halide in r²SCAN+rVV10 is typically 25 to 35% too narrow, by our tests."], "structure": {"cell": {"a": 7.033, "b": 6.979, "c": 8.707, "beta": 109.08}, "sites": [["K", "2e", 0.2121, 0.25, 0.0475], ["Mg", "2e", 0.7801, 0.25, 0.2086], ["In", "2e", 0.2781, 0.25, 0.5654], ["Cl", "2e", 0.597, 0.25, 0.933], ["Cl", "2e", 0.5753, 0.25, 0.3693], ["Cl", "4f", -0.0075, 0.4965, 0.7362]], "relaxed_in": "r²SCAN+rVV10", "starting_structure": "a calculated one from the Alexandria database"}, "values": {"filled_shells": {"K 3p": {"electrons_per_atom": 6.0, "centre_eV": -12.33, "lower_mark_eV": -12.4, "upper_mark_eV": -12.3}, "In 5s": {"electrons_per_atom": 2.0, "centre_eV": -1.67, "lower_mark_eV": -4.1, "upper_mark_eV": -0.1}, "In 5p": {"electrons_per_atom": 0.7, "centre_eV": null, "lower_mark_eV": null, "upper_mark_eV": -2.0}, "Cl 3p": {"electrons_per_atom": 5.7, "centre_eV": -2.22, "lower_mark_eV": -3.5, "upper_mark_eV": -1.4}}, "shares_within_0.3_eV_of_the_valence_band_top_percent": {"In 5s": 55, "Cl 3p": 42, "the rest": 3}, "shares_within_0.3_eV_of_the_conduction_band_bottom_percent": {"In 5p": 75, "Cl 3p": 7, "the rest": 18}, "shares_of_the_highest_filled_state_percent": {"In 5s": 53, "Cl 3p": 45, "the rest": 2}, "shares_of_the_lowest_empty_state_percent": {"In 5p": 60, "Cl 3p": 4, "the rest": 36}}, "ground_state": {"method": "r²SCAN+rVV10", "program": "our DFT code", "energy_above_hull_meV_per_atom": 87, "magnetic_order": "none"}, "notes_on_the_results": {"notes": ["Part of In 5p lies far down, among the s bands, which pull its lower mark down to −14.5 eV, and can pull its centre too, which comes out at −4.90 eV, so neither is given as a value.", "The highest energy at which K 3p holds most of the states is −12.26 eV, and the next band begins 8.05 eV above that."]}, "run_times": {"this_property": ["Our DFT code, r²SCAN+rVV10 single point with density of states (14 atoms, 48 k-points, 504-point k-mesh for the density of states): 59 s on 16 vCPUs (Intel Xeon)."]}}